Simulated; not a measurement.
{"formula": "ScPd", "space_group": "Pm-3m", "property": "orbital make-up of the electronic states", "method": {"name": "r²SCAN, with Löwdin's projections of the states", "program": "our DFT code", "known_error": "In our tests on 61 crystals, our DFT code and VASP agreed within 0.05 eV on a centre and 1 point on a share nine times in ten, but another choice of orbitals often changes a share by 10 to 60% of itself, and typically moves a centre by 0.1 eV, or by 0.3 for an early metal's d and 0.7 for a metal's p."}, "notes": ["Our DFT code projects the states on free atoms' orbitals, made orthogonal by Löwdin's method, and our own script averages over energy, so counts and shares are approximate.", "A shell's centre is the mean energy of the middle 80% of its filled states, over all its element's atoms, and its marks are the means around their 10% and 90% points. Its count includes its share of the bonds, so a formally empty shell has one too.", "Energies are from the Fermi level, and states are counted down to −12 eV, or −17 for Sc 3d. A shell may have gaps between its marks, so its centre is a mean and needn't be a level. Weight in a distant band can pull a mark far out, and the centre too.", "Densities of states are of both spins, and are converged to about 5%, except beside narrow peaks and in dips. Those at the Fermi level are averaged over about 0.1 eV, so beside a steep edge they take in its tail.", "The rest of the states lies in shells that aren't named, such as most elements' outer s, or in no orbital, as between the atoms. Most metals' empty p shells aren't projected on, so their neighbours' counts and shares take in part of that weight.", "The d shell of Sc is wide enough to take in part of the neighbours' states, so its weight in the filled states and at the Fermi level can be too high."], "caution": "The crystal's structure or ground state is in some doubt; see the notes after the results.", "values": {"filled_shells": {"Sc 3d": {"electrons_per_atom": 1.7, "centre_eV": -2.46, "lower_mark_eV": -4.6, "upper_mark_eV": -0.3}, "Pd 4d": {"electrons_per_atom": 9.3, "centre_eV": -3.73, "lower_mark_eV": -4.6, "upper_mark_eV": -2.6}}, "states_at_the_fermi_level_per_eV_per_atom": 0.6, "mean_states_per_eV_per_atom_in_ranges_from_the_fermi_level": {"−1.5 to 0 eV": 0.48, "−0.3 to 0 eV": 0.57, "0 to 0.3 eV": 0.7, "0 to 1.5 eV": 1.15}, "shares_at_the_fermi_level_percent": {"Sc 3d": 55, "Pd 4d": 15, "the rest": 30}, "states_at_the_fermi_level_per_eV_per_atom_of_its_element": {"Sc 3d": 0.65, "Pd 4d": 0.18}}, "structure": {"cell": {"a": 3.294}, "sites": [["Sc", "1a", 0, 0, 0], ["Pd", "1b", 0.5, 0.5, 0.5]], "relaxed_in": "r²SCAN", "starting_structure": "a measured one from the Crystallography Open Database"}, "ground_state": {"method": "r²SCAN", "program": "our DFT code", "energy_above_hull_meV_per_atom": 0, "magnetic_order": "none"}, "notes_on_the_results": {"notes": ["Within 1.5 eV of the Fermi level the density of states, per eV and atom and averaged over about 0.1 eV, is highest (2.07) at +1.05 eV. It stays above half of that from +0.68 to +1.28 eV. Within 1.5 eV of the Fermi level it is lowest (0.34) at the lower end of that range.", "The remaining notes are on the crystal's structure and ground state.", "Learned potentials relaxed some other structures of this formula and put them higher, and DFT didn't calculate them, so one may still be lower."]}, "run_times": {"this_property": ["Our DFT code, r²SCAN single point with density of states (2 atoms, 11×11×11 k-mesh, 20×20×20 k-mesh for the density of states): 6 s on 4 vCPUs (Intel Xeon)."]}}